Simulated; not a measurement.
{"fragment": "chd", "formula": "C6H8", "abbreviations": {"chd": "1,3-cyclohexadiene, C6H8"}, "face": "Ir(100)", "about": "Part of a network of reactions for the thermal atomic layer deposition of Ir on itself. The slab was cut from the crystal at rev-vdW-DF2's lattice (a = 3.859 Å), and is 7.7 Å thick, with its lowest 60% of atoms held. In rev-vdW-DF2 its surface energy is 22% above that of the lowest face that was tried, (111). In rev-vdW-DF2's tests of this slab with Cl, CO and an adatom, a finer k-mesh than the energies' moved an energy of adsorption by up to 0.009 eV (0.5%), a wider cell (where the site was the same) by 0.02 eV (0.9%), and more held layers by 0.06 eV (3.3%), where the percentages are of those energies' mean size. This face is as it was cut. A real clean Ir(100) takes on a denser, nearly hexagonal top layer, which many adsorbates undo, and which wasn't calculated.", "method": "Plane-wave PAW DFT. rev-vdW-DF2 made the structures and vibrations, from starts that learned potentials proposed, and r²SCAN+rVV10, optB88-vdW and RPBE are single points on those structures. optB88-vdW is close kin to rev-vdW-DF2, so their agreement shows little, and RPBE has no dispersion, so it binds large fragments too weakly. A star marks what is adsorbed. Each fragment is alone in its cell on a clean face, where a film that grows is crowded and rough. Energies are electronic, with no zero-point energy unless they say so. The slab is Ir80, with its lowest 48 atoms held, in a cell of 1.19 nm² by 25 Å, with a dipole correction. Its k-mesh is 2×2 shifted for structures and 3×3 shifted for energies, which are extrapolated from a Gaussian smearing of 0.2 eV. Each energy had a search for lower electronic states. rev-vdW-DF2's also tested for a magnet, and the other methods have spin only where it found one. Free molecules and solids were relaxed in rev-vdW-DF2 too, in cells and meshes of their own, and each method has one cutoff for them and the slab. Atoms count as bonded within 1.22 times the sum of their covalent radii plus 0.1 Å, and hollows of different stacking aren't told apart. Wavenumbers are with the slab held still, so by the reduced mass the stretch of a bond to one of its atoms is too low, by up to about half where that atom is much the lighter.", "search": "The learned potential PET-MAD relaxed 112 starts, which were made by docking it at random sites. It then tried 96 changes to the lowest. Another learned potential relaxed 144 more starts. DFT relaxed 3 of the proposed structures.", "known_errors": ["Against 9 binding energies of H, O and small molecules on Ru, Rh and Ir, derived from measurements, the mean absolute error was 0.33 eV (29% of the mean size) in rev-vdW-DF2, 0.49 (43%) in r²SCAN+rVV10, 0.33 (29%) in optB88-vdW and 0.29 (25%) in RPBE. In rev-vdW-DF2, all of them were too strong. RPBE's error is mostly that of NH₃ and two alkanes, which it binds too weakly or not at all. In rev-vdW-DF2, 7 differences between them of over 0.2 eV (0.61 on average) were 25% off, and 100% had the right sign. So rev-vdW-DF2 missed our pass mark (0.2 eV and 25%, with differences under 50% off and 85% right in sign). Trends between faces are barely tested. No measured case had a halogen, a precursor or a large ligand, or was on Mo or a compound.", "A random 75 early fragments were searched again, about three times as hard and from another seed. In rev-vdW-DF2 that found a state over 0.1 eV lower (3% of a mean formation energy) in 6 of them, by at most 0.8 eV. The larger ones among them had had about 50 to 65 starts on PET-MAD, where later ones have 112."], "first_starts_that_became_something_else_on_PET-MAD": {"cyclo[CCHCH2CH2CHCH]* + H*": 20, "cyclo[CCH2CH2CHCHCH]* + H*": 2, "cyclo[CH(CH)CH2CH2CHCH]*": 2, "cyclo[CH2CHCHCHCHCH]* + H*": 1, "others": 1}, "adsorption_energy_eV": {"reaction": "chd(g) → chd*", "rev-vdW-DF2": -2.98, "r²SCAN+rVV10": -3.4, "optB88-vdW": -2.84, "RPBE": -1.36, "range": "2.04 eV, 77% of their mean size (0.56 eV without RPBE)", "signs": "agree"}, "formation_energy_eV": {"reaction": "6 CH4(g) → chd* + 8 H2(g)", "rev-vdW-DF2": 3.57, "r²SCAN+rVV10": 4.0, "optB88-vdW": 3.66, "RPBE": 5.9, "range": "2.33 eV, 54% of their mean size (0.43 eV without RPBE)", "signs": "agree"}, "desorption": {"about": "Whole, by detailed balance with an ideal gas, assuming that every collision sticks with no barrier, on 15 sites a nm². It may react sooner. The adsorbate's atoms vibrate harmonically on a rigid slab, with imaginary modes and those under 50 cm⁻¹ raised to that, which understates the entropy of what is loosely bound.", "°C": [200, 300, 400], "rev-vdW-DF2_zero_point_change_on_adsorbing_eV": -0.0, "free_energy_of_adsorption_at_10_Pa_eV": {"rev-vdW-DF2": [-1.6, -1.31, -1.02], "r²SCAN+rVV10": [-2.01, -1.72, -1.43], "optB88-vdW": [-1.46, -1.17, -0.88], "RPBE": [0.03, 0.32, 0.6]}, "log10_rate_constant_per_s": {"rev-vdW-DF2": [-13.0, -7.6, -3.8], "r²SCAN+rVV10": [-17.4, -11.2, -6.8], "optB88-vdW": [-11.6, -6.3, -2.7], "RPBE": [4.2, 6.7, 8.4], "range": [21.6, 17.9, 15.2], "range_without_RPBE": [5.8, 4.9, 4.1]}}, "in_rev-vdW-DF2": {"bonded": "C to 1 Ir (×4)", "bonds_to_the_slab_Å": {"C1–Ir(s)": [2.19], "C3–Ir(s)": [2.19], "C5–Ir(s)": [2.15], "C13–Ir(s)": [2.15]}, "own_bonds_Å": {"C1–C3": 1.49, "C3–C5": 1.5, "C5–C7": 1.52, "C7–C10": 1.53, "C1–C13": 1.5, "C10–C13": 1.52}, "bader_charge_e": -0.13, "bader_charges_e": {"C1": -0.1, "C3": -0.1, "C5": -0.09, "C7": 0.04, "C10": 0.04, "C13": -0.09}, "work_function_eV": {"clean": 5.81, "with_it": 4.95}, "d_band_centre_of_the_bonded_atoms_when_clean_eV": -2.02, "largest_move_of_a_slab_atom_Å": 0.05, "wavenumbers_cm-1": "91 120 125 167 218 363 412 488 518 531 581 756 765 798 826 828 873 908 960 974 1015 1059 1064 1128 1155 1174 1217 1253 1273 1282 1311 1332 1406 1424 2881 2896 2934 2944 2949 2951 2957 2965", "poses_and_their_eV_above_it_on_the_structures_mesh": [["C to 1 Ir (×4)", 0.0], ["C to 1 Ir (×4); H to 1 Ir", 0.0], ["C to 2 Ir; C to 1 Ir (×3)", 0.24]], "structure_Å": "C1 0.00 0.00 2.02; H2 -0.79 0.45 2.64; C3 0.00 -1.49 2.02; H4 -0.79 -1.94 2.64; C5 1.34 -2.15 2.09; H6 1.23 -3.22 2.31; C7 2.37 -1.51 3.03; H8 3.37 -1.92 2.80; H9 2.12 -1.87 4.04; C10 2.37 0.02 3.02; H11 2.14 0.39 4.04; H12 3.37 0.42 2.79; C13 1.34 0.66 2.09; H14 1.24 1.73 2.31; Ir(s) -0.72 0.60 0.04; Ir(s) -0.72 -2.10 0.04; Ir(s) 1.98 -2.13 0.04; Ir(s) 1.98 0.64 0.04"}, "run_times": ["a search for a fragment's poses with the learned potential PET-MAD (94 atoms): 805 s on 16 vCPUs (AMD EPYC).", "relaxations with a learned potential, and not DFT (94 atoms): 18 s on one shared H100.", "rev-vdW-DF2 relaxation of a slab, 4 runs (80 to 94 atoms): 58 to 394 s each on 16 vCPUs (AMD EPYC, Intel Xeon).", "rev-vdW-DF2 single point on a slab, with a search for lower electronic states, 3 runs (80 to 94 atoms): 29 to 1,581 s each on 16 vCPUs (AMD EPYC, Intel Xeon).", "r²SCAN+rVV10 single point on a slab, with a search for lower electronic states, 2 runs (80 to 94 atoms): 193 to 478 s each on 16 vCPUs (AMD EPYC, Intel Xeon).", "optB88-vdW single point on a slab, with a search for lower electronic states, 2 runs (80 to 94 atoms): 49 to 100 s each on 16 vCPUs (AMD EPYC).", "RPBE single point on a slab, with a search for lower electronic states, 2 runs (80 to 94 atoms): 56 to 113 s each on 16 vCPUs (AMD EPYC, Intel Xeon).", "rev-vdW-DF2 force constants of an adsorbate by finite differences in the DFT code, 3 runs (94 atoms): 515 to 1,284 s each on 16 vCPUs (AMD EPYC, Intel Xeon)."]}